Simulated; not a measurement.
{"formula": "Li4PtIrO6", "space_group": "C2", "property": "effective masses", "method": {"name": "r²SCAN without spin–orbit coupling or phonons, as the bare bands' conductivity masses, averaged over each edge's carriers at 300 K", "program": "The DFT code and BoltzTraP2 26.3.1"}, "notes": ["A carrier's mass is the harmonic mean over directions.", "The distance to the next band is the least at one k-point, among the states within 0.1 eV of the edge.", "Spin–orbit coupling on its heavy atoms can change the masses markedly.", "The moments are held in their order, which a real crystal may have lost at 300 K. Another order, even of nearly the same energy, can halve or double a heavy mass.", "Values are capped at 50 mₑ. A heavier mass is only rough, and the interpolation's noise can make it far too light.", "The remaining notes are on the crystal's structure and ground state.", "The ground state's two gaps alone don't show whether spin–orbit coupling has inverted the bands.", "With spin–orbit coupling a gap in r²SCAN is usually too narrow, unless the bands are inverted, so it needn't be nearer the real one than the gap without.", "The magnetic orders were compared without spin–orbit coupling, which is strong on Ir, and can change which is lowest.", "r²SCAN can choose the wrong magnetic order, or give one to a crystal that really has none."], "caution": "Some of these results are doubtful; see the notes after them.", "values": {"electron_mass_mₑ": "over 50", "electron_masses_by_direction_mₑ": {"along b": 30, "at 2° from a": "over 50", "at 2° from the normal to the ab plane": "over 50"}, "electron_density_of_states_mass_mₑ": 23, "effective_density_of_conduction_states_at_300_K_per_cm3": 2.8e+21, "distance_to_the_next_conduction_band_of_its_spin_eV": 1.62, "hole_mass_mₑ": 7.2, "hole_masses_by_direction_mₑ": {"at 4° from a": 3.0, "along b": 19, "at 4° from the normal to the ab plane": 30}, "hole_density_of_states_mass_mₑ": 13, "effective_density_of_valence_states_at_300_K_per_cm3": 1.1e+21, "distance_to_the_next_valence_band_of_its_spin_eV": 0.08}, "structure": {"cell": {"a": 5.255, "b": 8.854, "c": 5.09, "beta": 110.52}, "sites": [["Li", "2a", 0, 0, 0], ["Li", "2a", 0, 0.3187, 0], ["Li", "2a", 0, 0.6686, 0], ["Li", "2b", 0, 0.1674, 0.5], ["Pt", "2b", 0, 0.497, 0.5], ["Ir", "2b", 0, 0.8308, 0.5], ["O", "4c", 0.2389, 0.6646, 0.7394], ["O", "4c", 0.2503, 0.8365, 0.2653], ["O", "4c", 0.2482, 0.4864, 0.2724]], "relaxed_in": "r²SCAN", "starting_structure": "a calculated one from the Open Quantum Materials Database"}, "ground_state": {"method": "r²SCAN", "program": "dft", "energy_above_hull_meV_per_atom": 28, "magnetic_order": "antiferromagnetic"}, "notes_on_the_results": {"notes": ["Electrons: 29.9 mₑ along b, 200 at 2° from a and 1700 at 2° from the normal to the ab plane, with a harmonic mean of 77. Their density-of-states mass, with all bands and valleys, is 23.0 mₑ. At the edge's own wavevector, the next band of its spin lies 1.99 eV higher. Among the states within 0.1 eV of the edge, that vertical distance falls to about 1.62 eV.", "The gap of these bands, 0.46 eV, is well under HSE06's, 1.78, but HSE06 can overstate the gaps of such compounds, so either may be the nearer.", "The real crystal may be a metal, without these band edges.", "The magnetic cell is twice as large as the crystal's primitive cell. That folds the bands, so the next band can be the same one, brought from another wavevector.", "The remaining notes are on the crystal's structure and ground state.", "Without a U, the gap in r²SCAN of a compound with moments on an open d shell can be several times too narrow."], "on_the_method": {"known_error": "We have no test on magnets or on bands as narrow as its electrons' and holes', whose masses depend strongly on the functional, and whose real carriers often hop as small polarons."}}, "run_times": {"this_property": ["r²SCAN single point with band energies, 4 runs (24 atoms, 196 k-points, spin-polarised): from 49 s (bands at 78 k-points) to 92 s (bands at 320 k-points) on 16 vCPUs (Intel Xeon), summing to 4.8 min.", "BoltzTraP2, band interpolation and Boltzmann transport (24 atoms, 10 bands, 338 irreducible k-points): 8 s on 4 vCPUs (Intel Xeon).", "Together these used 78 vCPU-minutes."]}}